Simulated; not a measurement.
{"formula": "Hf5CoRh4", "space_group": "P4/mmm", "property": "altermagnetism and spin splitting", "method": {"name": "r²SCAN", "program": "dft", "known_error": "Its classing of a given order agreed with a second analysis for all 137 antiferromagnets in our tests, so it is as sure as the calculated order and structure."}, "notes": ["The values leave out spin–orbit coupling.", "The remaining notes are on the crystal's structure and ground state.", "r²SCAN puts the magnetic metals Cr, Fe and Co too low in energy beside many of their compounds, so one that has been made can seem unstable, most of all where that element is among its competing phases.", "r²SCAN can give a metal moments that are too large, or that the real one lacks, and can choose the wrong order."], "caution": "The crystal's structure or ground state is in some doubt; see the notes after the results.", "values": {"is_altermagnet": false, "largest_spin_moment_within_a_sphere_μB": 1.66}, "structure": {"cell": {"a": 3.272, "c": 15.872}, "sites": [["Hf", "1a", 0, 0, 0], ["Hf", "2g", 0, 0, 0.201], ["Hf", "2g", 0, 0, 0.4028], ["Co", "1d", 0.5, 0.5, 0.5], ["Rh", "2h", 0.5, 0.5, 0.0999], ["Rh", "2h", 0.5, 0.5, 0.2995]], "relaxed_in": "r²SCAN", "starting_structure": "a calculated one from the Alexandria database"}, "ground_state": {"method": "r²SCAN", "program": "dft", "energy_above_hull_meV_per_atom": 50, "magnetic_order": "antiferromagnetic", "kind_of_order_is_decided_in_this_method": false}, "notes_on_the_results": {"notes": ["In the calculated order, spins are parallel out to 14.63 Å, and opposed in all of the Co–Co pairs at 15.87 Å and in all at 16.21 Å. The real crystal's pattern can be another.", "It isn't an altermagnet, since a translation takes one spin's atoms to the other's, which makes the two spins' bands the same at every k-point. None of the orders that were searched is one.", "The remaining notes are on the crystal's structure and ground state.", "The magnetic order is undecided, since the lowest states are too close to rank with confidence."]}}